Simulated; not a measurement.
{"formula": "MgSc8S4", "space_group": "I4/m", "property": "Bader charges", "method": {"name": "r²SCAN, with Bader's analysis of the density", "program": "our DFT code", "known_error": "In our tests on over 100 crystals, our DFT code's and VASP's mean charges of an element differed by 0.01 e in the median, and by about 0.3 e at most, in perchlorates, where our DFT code's match a calculation with all the electrons."}, "notes": ["A Bader charge is not an oxidation state: in a salt it's usually smaller, and in an alloy it also counts how the atoms share the space.", "Our own script averages the atoms' charges, and gives any maximum of the density on a bond between two like atoms of a non-metal or metalloid to those atoms.", "Electrons between the atoms, as in an electride, count as an atom's unless the density has a maximum there."], "structure": {"cell": {"a": 12.273, "c": 3.626}, "sites": [["Mg", "2a", 0, 0, 0], ["Sc", "8h", 0.0445, 0.3442, 0], ["Sc", "8h", 0.3297, 0.3667, 0], ["S", "8h", 0.1558, 0.6857, 0]], "relaxed_in": "r²SCAN", "starting_structure": "a calculated one from the Alexandria database"}, "values": {"mean_charges_e": {"Mg": -1.15, "Sc": 1.09, "S": -1.9}, "mean_basin_volumes_Å3": {"Mg": 35.0, "Sc": 17.0, "S": 25.6}}, "ground_state": {"method": "r²SCAN", "program": "our DFT code", "energy_above_hull_meV_per_atom": 59, "magnetic_order": "none"}, "run_times": {"this_property": ["Our DFT code, r²SCAN single point with Bader charges (13 atoms, 324 k-points): 11 s on 16 vCPUs (AMD EPYC)."]}}